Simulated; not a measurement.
{"material": "Im-3m Cs(111) on Fd-3m ScNi₂(111)", "family": "joints between two conductors", "design": {"substrate": "ScNi2", "film": "Cs", "fit": 1}, "method": "One abrupt interface between two stoichiometric slabs in vacuum, at 0 K, with the film strained to the substrate. Indices are on the axes of each space group's standard setting. Each crystal was relaxed beforehand in r²SCAN+rVV10 in VASP. The learned potential PET-MAD ranked its faces and endings, and with D3 chose the arrangement, and but for magnetic metals and some other magnets set the film's thinning and inner displacements and each slab's far face, which DFT holds as they are. r²SCAN+rVV10 in our DFT code (PAW, 480 eV, dipole correction) relaxed up to 6 Å on each side of the interface, and the same atoms of each slab alone, for up to three pairs of endings. The values are those of the pair with the highest work of separation less the cost of its two cuts, which is the potential's less what the bare slabs gain in DFT.", "check_against_measurements": {"summary": "The works were compared with published values for 30 pairs. The 6 pairs of solid elements, whose values rest on estimated surface energies, were 0.27 J/m² off (root mean square), but the 24 of a metal on a carbide, nitride or boride, mostly measured as liquid drops and then raised by 28% (the median by which the solid metals' calculated surface energies exceed their liquids' measured surface tensions), were 1.3 J/m² too high on average, and their differences hardly beat predicting none (1.15 against 1.26 J/m²). The work functions of 41 faces, nearly all of elements, were 0.31 eV off, and 0.11 eV too low on average. Works between other compounds, and the distance, are unchecked. About a fifth of the library was added after this comparison: most of its magnets, ordered alloys and semimetals, every crystal of over 24 atoms, and those with Pr, Nd or a noble gas.", "properties": {"work of separation": {"bar": "missed, with an error in a change of 1.18 J/m², against a bar of 0.45 and 1.44 for predicting no change", "least_change_taken_as_resolved": "1.45 J/m²"}, "contact potential": {"bar": "missed, with an error in a change of 0.41 eV, against a bar of 0.30 and 0.82 for predicting no change", "least_change_taken_as_resolved": "0.45 eV"}}}, "warnings": ["Nothing tests how far the two crystals would react in time, or whether this interface could be grown. Other faces, endings or oxygen contents can give very different values."], "caution": "Some of these results are doubtful; see the notes after them.", "substrate": {"formula": "ScNi2", "space_group": "Fd-3m", "lattice_lengths_A": [6.838, 6.838, 6.838], "face": "(111)", "cells_in_the_ending": 1, "outer_planes_before_relaxing": "Ni₃, Sc at 1.5 Å, Ni at 2.0 Å, Sc at 2.5 Å", "on_the_relaxed_bare_face": "each element's outermost atom lies at a depth of 0.0 Å for Ni and 1.1 Å for Sc", "bare_work_function_eV": 4.78}, "film": {"formula": "Cs", "space_group": "Im-3m", "lattice_lengths_A": [6.161, 6.161, 6.161], "face": "(111)", "cells_in_the_ending": 1, "outer_planes_before_relaxing": "Cs, Cs at 1.8 Å", "note": "The lattice lengths are the unstrained crystal's, and the bare levels the strained film's.", "bare_work_function_eV": 2.03}, "fit": "1 cell of Cs(111) on 3 of ScNi₂(111), with [1-10] along [1-21], in 60.7 Å² and 61 atoms; the film is strained by −3.9% and −3.9% in the plane and +4.4% along its normal", "values": {"work_of_separation_J_per_m2": 1.32, "shortest_distance_across_A": 3.52, "contact_potential_eV": -2.75}, "standard_errors": {}, "definitions": {"work_of_separation_J_per_m2": "The energy to part the interface into two relaxed slabs, with the film still strained.", "shortest_distance_across_A": "The shortest distance between an atom of the substrate and one of the film.", "contact_potential_eV": "The film's work function less the substrate's, on the bare faces that join."}, "search": ["the learned potential PET-MAD, with D3's dispersion, relaxed 30 placings of 3 pairs of endings, and has a work of separation of 1.20 J/m² for this one", "ScNi₂ ends, before relaxing and in one cell of its face, in Ni₃, Sc at 1.5 Å, Ni at 2.0 Å, Sc at 2.5 Å"], "other_endings": ["in the same DFT with ScNi₂ ending in Sc, Ni at 0.5 Å, Sc at 1.0 Å, Ni₃ at 2.5 Å, which ranks 0.49 J/m² behind: contact potential −1.75 eV and work of separation 0.80 J/m², with a bare work function of 3.78 eV for ScNi₂ and Cs–Ni nearest across (its joined cell's furthest atom, of Cs, moved 2.75 Å; less sure, for a rearranged joined cell)", "in the same DFT with ScNi₂ ending in Sc, Ni₃ at 1.5 Å, Sc at 3.0 Å, which ranks 1.00 J/m² behind: contact potential −0.73 eV and work of separation 0.50 J/m², with a bare work function of 2.76 eV for ScNi₂ and Cs–Ni nearest across (its joined cell's furthest atom, of Cs, moved 1.10 Å)"], "bonding": "shortest distance across 3.52 Å (Cs–Ni, the film's atom first); contacts within 1.17 times their covalent radii and 0.7 Å of both atoms' shortest: Cs–Ni 29.6 per nm² at 3.52–3.63 Å, Cs–Sc 4.9 per nm² at 3.81–3.87 Å", "structure": {"cell_A": [[0.0, 8.374, 0.0], [-7.253, -4.187, 0.0], [0.0, 0.0, 35.84]], "symbols": "Sc Ni Sc Ni Ni Ni Sc Ni Sc Ni Ni Ni Sc Ni Sc Ni Ni Ni Sc Ni Sc Ni Ni Ni Sc Ni Sc Ni Ni Ni Sc Ni Sc Ni Ni Ni Sc Ni Sc Ni Ni Ni Sc Ni Sc Ni Ni Ni Sc Ni Sc Ni Ni Ni Cs Cs Cs Cs Cs Cs Cs", "substrate_atoms": 54, "positions_from_the_learned_potential_A": [[-4.83, -0.0, 6.81], [-4.83, 2.79, 7.3], [-2.41, 1.39, 7.88], [-6.05, 3.49, 9.25], [-3.62, 3.49, 9.25], [-4.83, 1.39, 9.25], [-2.42, 1.4, 10.79], [-4.84, 0.0, 11.23], [-4.84, 2.79, 11.73], [-1.2, 0.7, 13.19], [-3.63, 0.7, 13.19], [-2.42, 2.8, 13.19], [-4.83, 2.8, 14.67], [-2.41, 1.4, 15.12], [-4.84, 0.01, 15.82], [-3.64, 2.11, 17.01], [-6.02, 2.11, 17.0], [-4.84, 4.17, 17.01], [-7.25, 4.18, 6.81], [-7.25, -1.4, 7.3], [-4.83, 5.58, 7.88], [-1.21, 3.49, 9.25], [-6.04, -0.7, 9.25], [-7.25, -2.8, 9.25], [-4.84, -2.79, 10.79], [-0.0, 0.0, 11.23], [-7.25, -1.4, 11.73], [-3.62, 4.88, 13.19], [-6.05, -3.49, 13.18], [-4.83, -1.39, 13.19], [-0.01, 2.79, 14.68], [-4.84, -2.79, 15.12], [-7.25, -4.19, 15.84], [-6.06, -2.08, 17.0], [-1.19, 2.11, 17.02], [-0.01, 4.17, 17.02], [-2.42, 4.18, 6.81], [-2.41, 6.98, 7.3], [-7.25, 1.39, 7.88], [-3.63, -0.7, 9.25], [-1.21, 7.68, 9.25], [-2.42, 5.58, 9.25], [-0.0, 5.58, 10.79], [-2.42, 4.19, 11.23], [-2.42, -1.4, 11.73], [-6.04, 0.7, 13.19], [-1.21, 4.88, 13.19], [-7.25, 2.8, 13.19], [-2.42, 6.98, 14.68], [-0.0, 5.58, 15.13], [-2.41, 4.19, 15.85], [-1.22, 6.29, 17.02], [-3.61, -2.08, 17.0], [-2.41, -0.02, 17.0], [-6.69, 0.3, 29.03], [-1.86, 0.29, 27.22], [-4.27, 4.49, 25.42], [-6.7, 0.29, 23.52], [-0.05, 0.08, 19.66], [-2.65, 4.27, 19.7], [-4.78, 0.03, 19.54]], "relaxed_positions_A": [[-4.83, -0.0, 6.81], [-4.83, 2.79, 7.3], [-2.41, 1.39, 7.88], [-6.05, 3.49, 9.25], [-3.62, 3.49, 9.25], [-4.83, 1.39, 9.25], [-2.42, 1.4, 10.79], [-4.84, 0.0, 11.23], [-4.84, 2.79, 11.73], [-1.2, 0.7, 13.2], [-3.62, 0.69, 13.2], [-2.41, 2.79, 13.2], [-4.83, 2.79, 14.67], [-2.41, 1.4, 15.15], [-4.83, -0.0, 15.83], [-3.64, 2.1, 17.02], [-6.02, 2.1, 17.02], [-4.83, 4.16, 17.02], [-7.25, 4.18, 6.81], [-7.25, -1.4, 7.3], [-4.83, 5.58, 7.88], [-1.21, 3.49, 9.25], [-6.04, -0.7, 9.25], [-7.25, -2.8, 9.25], [-4.84, -2.79, 10.79], [-0.0, 0.0, 11.23], [-7.25, -1.4, 11.73], [-3.62, 4.88, 13.2], [-6.04, -3.49, 13.19], [-4.83, -1.4, 13.2], [0.01, 2.79, 14.67], [-4.84, -2.79, 15.15], [-7.25, -4.19, 15.84], [-6.05, -2.09, 17.02], [-1.18, 2.1, 17.02], [0.01, 4.16, 17.02], [-2.42, 4.18, 6.81], [-2.41, 6.98, 7.3], [-7.25, 1.39, 7.88], [-3.63, -0.7, 9.25], [-1.21, 7.68, 9.25], [-2.42, 5.58, 9.25], [-0.0, 5.58, 10.79], [-2.42, 4.19, 11.23], [-2.42, -1.4, 11.73], [-6.04, 0.7, 13.2], [-1.21, 4.88, 13.2], [-7.25, 2.79, 13.2], [-2.41, 6.98, 14.67], [0.0, 5.58, 15.15], [-2.41, 4.19, 15.83], [-1.22, 6.29, 17.02], [-3.6, -2.09, 17.01], [-2.41, -0.02, 17.02], [-6.83, 0.44, 29.34], [-2.0, 0.43, 27.53], [-4.41, 4.62, 25.73], [-6.84, 0.43, 23.82], [-0.0, 0.02, 19.71], [-2.47, 4.19, 19.67], [-4.75, -0.01, 19.64]], "largest_force_eV_per_A": 0.013}, "notes_on_the_results": {"warnings": ["The joined cell has rearranged, moving an atom of Cs in Cs by 3.0 Å, and another search could end elsewhere."]}, "run_times": ["structure search with the learned potential PET-MAD and D3 (61 atoms): 161 s on 16 vCPUs (AMD EPYC).", "r²SCAN+rVV10 relaxation of a slab in our DFT code (61 atoms): 304 s on 16 vCPUs (Intel Xeon).", "r²SCAN+rVV10 single point of a slab in our DFT code, 4 runs (7 to 61 atoms): 28 to 886 s each on 16 vCPUs (AMD EPYC).", "r²SCAN+rVV10 relaxation of a slab in our DFT code, 3 runs (54 atoms): 51 to 55 s each on 16 vCPUs (AMD EPYC, Intel Xeon).", "r²SCAN+rVV10 single point of a slab in our DFT code, 3 runs (54 atoms): 62 to 176 s each on 16 vCPUs (AMD EPYC, Intel Xeon).", "r²SCAN+rVV10 relaxation of a slab in our DFT code, 3 runs (7 to 61 atoms): 34 to 639 s each on 16 vCPUs (AMD EPYC, Intel Xeon)."]}